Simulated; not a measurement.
{"title": "Cl• breaking the last Ge–Si back bond of (*Si)GeCl₃, from the Ge side, on Si(100)-(2×1), with one Cl on each dimer atom (after 2 Cl₂)", "sort": "a radical's attack on the last back bond", "process": "chemical etching, by neutral molecules or atoms in a vacuum, with no ions, light or solvent", "equation": "(*Si)GeCl₃ + Cl(g) → *Si• + GeCl₄(g)", "notation": "A star marks an atom that is bound to the rest of the solid, a dot a dangling bond, and (g) one molecule or atom in the gas.", "surface": "Si(100)-(2×1), with one Cl on each dimer atom. Ge took the place of the reacting Si atom. The surface had already been through (*Si)₂(*SiCl)GeCl + Cl₂(g) → (*Si)₂GeCl₂ + *SiCl₂. Then came (*Si)₂GeCl₂ + Cl₂(g) → (*Si)GeCl₃ + *SiCl. Each earlier step gave the lowest such product that a search found, whatever its barrier.", "molecules": ["Cl, chlorine atom"], "series": [{"series": "A radical breaks one of a surface atom's bonds (the etchant: Cl; the surface: Si(100)-(2×1), with one Cl on each dimer atom; the site: 1; the bond: to *Si (a back bond); the atom's end groups: Cl₃; the atom's bonds to the solid: 1; the atom that the radical attacks: the reacting one; the earlier steps: 2 × Cl₂)", "what_changes": "the reacting element", "here": "Ge"}, {"series": "A radical breaks one of a surface atom's bonds (the etchant: Cl; the surface: Si(100)-(2×1), with one Cl on each dimer atom; the site: 1; the atom's end groups at first: Cl; the atom that the radical attacks: the reacting one; the reacting element: Ge; the kind of bond: one to the solid; the earlier steps' gas: Cl₂)", "what_changes": "the number of earlier steps on that atom, and where an atom has unlike bonds the one that breaks", "here": "2, (*Si)GeCl₃, bond to *Si (a back bond)"}, {"series": "A radical breaks one of a surface atom's bonds (the etchant: X; the surface: Si(100)-(2×1), with one X on each dimer atom; the site: 1; the bond: to *Si (a back bond); the atom's end groups: X₃; the atom's bonds to the solid: 1; the atom that the radical attacks: the reacting one; the earlier steps: 2 × X₂; the reacting element: Ge)", "what_changes": "the halogen X", "here": "Cl"}], "method": {"slab": "The slab was cut from the bulk crystal, with 7 atomic layers and an H-capped back. The lowest 2 layers and their H are held. For this record DFT relaxed all but the 32 held atoms of the slab's 84 (GeSi₅₅H₁₆Cl₁₂), in a periodic cell of 10.87 by 10.87 Å at 90° (1.18 nm²) that is 27.5 Å high.", "dft": "Plane-wave PAW DFT, with a cutoff of 510 eV (around which the plane waves fade out), a 2×2 mesh of k-points shifted from Γ by 0.5 and 0.5 of a step, Gaussian smearing of 0.01 eV and a dipole correction. Each gas is one molecule in a box, at the same cutoff. Structures were converged on r²SCAN+rVV10's own forces, to 0.03 eV/Å unless a doubt says otherwise, by our optimiser, in which a learned potential only chooses the next point. Each energy is then a single point with a search for lower electronic states, magnetic ones included. The values in HSE06-D3(BJ), rev-vdW-DF2 and RPBE are such single points on r²SCAN+rVV10's structures, and not those methods' own minima or saddles. RPBE has no dispersion term, so can put a state that dispersion binds, as it does a large adsorbed molecule, far too high.", "search": "Paths were searched with the potential PET-MAD (PET-MAD-S 1.6, learned from r²SCAN without spin), with D3(BJ) added. From 1 choice of reacting atoms it relaxed 94 poses with the bonds half made, tried to climb from 0 of them to saddles, and drove the bonds from 10 other starts, and found 5 paths, repeats included. 4 of the lowest paths were then tried in DFT. The record gives one that runs downhill from the gas if there is one, and otherwise the lowest, preferring those without side reactions. Each saddle has a negative curvature in DFT, and was followed down on both sides. A lower path, or another reaction altogether, may exist. Any barrier between the gas and the path's start wasn't searched for in DFT. Beside those counts, a second search from 20 new starts, with another learned potential, offered DFT two further paths. Paths that begin after some other reaction were refused. The lowest product was also sought by a second search, from new starts. DFT also relaxed an adsorbed form that an earlier search had met on this surface, for this step or another. That gave the adsorbed complex. In a further try DFT led the etchant to the bond along 5 open lines, which PET-MAD had helped to choose. On a line, one of the etchant's atoms was held near points 0.2 Å apart while the rest relaxed roughly, and was then let go. Saddles were sought freely from the humps of any line that ended as asked. Of 5 starts, 3 gave the step's new bonds with no other change, and 2 took the etchant to another atom or bond. That gave no sound path that is over 0.1 eV lower.", "clusters": "A value “on a cluster” is the slab's in HSE06-D3(BJ), plus the named method's less HSE06-D3(BJ)'s on H9Cl4GeSi4, which is cut from each structure around the reacting atoms, with H on its 9 cut bonds. A gas is its own cluster. Those runs are the DFT code's, all-electron and scalar-relativistic, with the functionals in x2c-TZVPPall with added diffuse functions, and with no counterpoise correction. CCSD(T) is on restricted Hartree–Fock orbitals, with a frozen core and frozen natural orbitals, in x2c-TZVPPall, and MP2 adds the step to x2c-QZVPPall with diffuse functions, without extrapolating. Whatever the cluster leaves out, such as most of a molecule's binding by dispersion, stays the hybrid's. As a test of the cut, the change from r²SCAN+rVV10 to HSE06-D3(BJ) in the barrier differs by 0.06 eV between cluster and slab, or 11% of that value.", "zero_point_terms": "They are harmonic, from the vibrations of 9 atoms at and around the reacting bonds, with all the others held.", "warnings": "The optimiser's points go through the program's interface for dynamics, which can warn of a trajectory's energy whenever the search jumps to an unrelated structure. A real change of electronic state at a given structure shows against its single point, and is then listed as a doubt."}, "known_errors": ["For five abstractions of H from silanes and germane by H or Br atoms in the gas, whose measured activation energies are 0.03 to 0.22 eV, r²SCAN+rVV10 and HSE06-D3(BJ) gave no barrier, and CCSD(T) on r²SCAN+rVV10's paths was 67% too low, so all missed our mark. The highest step of one atom's removal didn't predict the measured activation energies of eight whole etches of Si and SiO₂, and missed our mark. Three of those, all by halogens or their atoms, had a stage for which no path to a stable product was found, and the other five were off by 0.8 eV on average (about 80%).", "In a random 44 steps with a whole barrier, a harder search from another seed moved that by a mean 0.04 eV (3%), and lowered no highest saddle by over 0.05 eV, but in two it found only a barrier 0.3 or 0.5 eV (5 or 48%) higher. Of eight with a partial or stray path, it lowered one by 1.05 eV (75% of those barriers' mean). Of 11 with no barrier, it gave a saddle in one. ", "Energies are electronic ones, extrapolated to no smearing, with no zero-point, thermal or entropy terms and no spin–orbit coupling. They hold for this slab and coverage, and the slab's size wasn't varied for this case.", "A surface that earlier steps prepared may not be in its lowest form. ", "The earlier steps leave the group in a pit, where its neighbours' new atoms can press on it, and its leaving relieves that strain. ", "A radical's barrier depends on the side from which it comes, and even a harder search can miss the best side. "], "doubts": ["Semilocal DFT spreads an unpaired electron too widely, which usually lowers a radical's barriers, and can remove them.", "Spin–orbit coupling is left out. It lowers a free halogen atom more than a bound one, so energies from the gas are too low, slightly for Cl and most for I.", "Some of these results are doubtful; see the notes after them."], "reacting_bonds": {"mechanism_searched": "The radical binds to the reacting Ge atom, and the bond parts. An attack on the bond's other atom is another step.", "site_and_mechanism": "directly", "bonds_to_form": ["Ge49–Cl85"], "bonds_to_break": ["Ge49–Si41"]}, "outcome": "One saddle was found on the path.", "values": [{"quantity": "barrier", "definition": "The energy of the saddle less that of the adsorbed complex. The path itself starts 0.12 eV above the latter, and no barrier between those two was calculated.", "eV": {"r²SCAN+rVV10": 0.48, "CCSD(T) on a cluster": 0.59, "HSE06-D3(BJ)": 0.6, "rev-vdW-DF2": 0.36, "RPBE": 0.53, "ωB97M-V on a cluster": 0.6}, "agreement": "The slab's 3 methods with dispersion span 0.24 eV, or 50% of r²SCAN+rVV10's value.", "zero_point_term_to_add_eV": {"r²SCAN+rVV10": -0.01}}, {"quantity": "saddle's energy from the gas", "definition": "The energy of the saddle less that of the reactants apart. It's negative where the saddle lies below the gas's level.", "eV": {"r²SCAN+rVV10": 0.05, "CCSD(T) on a cluster": 0.44, "HSE06-D3(BJ)": 0.26, "rev-vdW-DF2": -0.18, "RPBE": 0.33, "ωB97M-V on a cluster": 0.36}, "agreement": "The slab's 3 methods with dispersion disagree on the sign, and span 0.44 eV. RPBE, without dispersion, has the same sign as r²SCAN+rVV10.", "zero_point_term_to_add_eV": {"r²SCAN+rVV10": 0.0}}, {"quantity": "reverse barrier", "definition": "The energy of the saddle less that of the path's end.", "eV": {"r²SCAN+rVV10": 4.11, "CCSD(T) on a cluster": null, "HSE06-D3(BJ)": 4.21, "rev-vdW-DF2": 3.68, "RPBE": 5.43, "ωB97M-V on a cluster": null}, "agreement": "The slab's 3 methods with dispersion span 0.53 eV, or 13% of r²SCAN+rVV10's value.", "zero_point_term_to_add_eV": {"r²SCAN+rVV10": -0.02}}, {"quantity": "adsorption energy", "definition": "The energy of the adsorbed complex less that of the reactants apart. It's negative where the gas binds, before it reacts. Only places near the reacting sites were searched.", "eV": {"r²SCAN+rVV10": -0.43, "CCSD(T) on a cluster": -0.15, "HSE06-D3(BJ)": -0.34, "rev-vdW-DF2": -0.54, "RPBE": -0.2, "ωB97M-V on a cluster": -0.24}, "agreement": "The slab's 3 methods with dispersion agree on the sign, and span 0.20 eV, or 47% of r²SCAN+rVV10's value. RPBE, without dispersion, has the same sign as r²SCAN+rVV10.", "zero_point_term_to_add_eV": {"r²SCAN+rVV10": 0.01}}, {"quantity": "reaction energy", "definition": "The energy of the products apart less that of the reactants apart. It's negative where the step releases energy. The surface after was relaxed from this path's end, and may not be in its lowest form.", "eV": {"r²SCAN+rVV10": -3.72, "CCSD(T) on a cluster": null, "HSE06-D3(BJ)": -3.53, "rev-vdW-DF2": -3.55, "RPBE": -5.31, "ωB97M-V on a cluster": null}, "agreement": "The slab's 3 methods with dispersion agree on the sign, and span 0.19 eV, or 5% of r²SCAN+rVV10's value. RPBE, without dispersion, has the same sign as r²SCAN+rVV10.", "zero_point_term_to_add_eV": {"r²SCAN+rVV10": 0.02}}, {"quantity": "reaction energy before anything leaves", "definition": "The energy of the path's end less that of the reactants apart.", "eV": {"r²SCAN+rVV10": -4.05, "CCSD(T) on a cluster": null, "HSE06-D3(BJ)": -3.95, "rev-vdW-DF2": -3.86, "RPBE": -5.1, "ωB97M-V on a cluster": null}, "agreement": "The slab's 3 methods with dispersion agree on the sign, and span 0.19 eV, or 5% of r²SCAN+rVV10's value. RPBE, without dispersion, has the same sign as r²SCAN+rVV10.", "zero_point_term_to_add_eV": {"r²SCAN+rVV10": 0.03}}, {"quantity": "desorption energy of what leaves", "definition": "The energy of the products apart less that of the path's end. It includes the surface's relaxation afterwards, and no barrier to it was searched for.", "eV": {"r²SCAN+rVV10": 0.33, "CCSD(T) on a cluster": null, "HSE06-D3(BJ)": 0.42, "rev-vdW-DF2": 0.31, "RPBE": -0.21, "ωB97M-V on a cluster": null}, "agreement": "The slab's 3 methods with dispersion agree on the sign, and span 0.11 eV, or 33% of r²SCAN+rVV10's value. RPBE, without dispersion, has the opposite sign to r²SCAN+rVV10.", "zero_point_term_to_add_eV": {"r²SCAN+rVV10": -0.01}}], "rate_constants": {"about": "log₁₀ of rates in s⁻¹ over one saddle at one site, by harmonic transition-state theory. Each takes its method's energies, and r²SCAN+rVV10's quantum vibrations of the atoms that the zero-point terms cover, with those under 50 cm⁻¹ raised to that. The spread is that of the methods with dispersion. It isn't the whole error, since tunnelling, other paths, anharmonic motion and the other atoms' entropy are left out. None is given where a barrier is too low for the theory, or from a molecule that the method binds by under 3kT. They haven't been checked against measurements, and aren't rates of growth or etching.", "tables": [{"of": "From the gas over the saddle. It's for a free site and an ideal gas at 1 Torr, and holds while adsorbed molecules mostly desorb again. None is given where they would mostly fill the site.", "rates": [{"celsius": 25, "log10_per_second": {"r²SCAN+rVV10": 3.1, "CCSD(T) on a cluster": -3.4, "HSE06-D3(BJ)": -0.4, "rev-vdW-DF2": null, "RPBE": -1.6, "ωB97M-V on a cluster": -2.0}}, {"celsius": 250, "log10_per_second": {"r²SCAN+rVV10": 3.6, "CCSD(T) on a cluster": -0.1, "HSE06-D3(BJ)": 1.6, "rev-vdW-DF2": null, "RPBE": 0.9, "ωB97M-V on a cluster": 0.6}}, {"celsius": 600, "log10_per_second": {"r²SCAN+rVV10": 3.9, "CCSD(T) on a cluster": 1.7, "HSE06-D3(BJ)": 2.7, "rev-vdW-DF2": null, "RPBE": 2.3, "ωB97M-V on a cluster": 2.1}}]}, {"of": "From the adsorbed complex over the saddle. The molecule can desorb instead, so this doesn't rank gases by how readily they react.", "rates": [{"celsius": 25, "log10_per_second": {"r²SCAN+rVV10": 4.2, "CCSD(T) on a cluster": 2.4, "HSE06-D3(BJ)": 2.2, "rev-vdW-DF2": 6.3, "RPBE": 3.4, "ωB97M-V on a cluster": 2.3}, "spread_in_decades": 4.1}, {"celsius": 250, "log10_per_second": {"r²SCAN+rVV10": 7.6, "CCSD(T) on a cluster": 6.7, "HSE06-D3(BJ)": 6.5, "rev-vdW-DF2": 8.9, "RPBE": 7.2, "ωB97M-V on a cluster": 6.6}, "spread_in_decades": 2.4}, {"celsius": 600, "log10_per_second": {"r²SCAN+rVV10": 9.5, "CCSD(T) on a cluster": null, "HSE06-D3(BJ)": 8.8, "rev-vdW-DF2": 10.2, "RPBE": null, "ωB97M-V on a cluster": 8.9}}]}, {"of": "Backwards from the path's end over the saddle. The molecule can desorb instead, so this doesn't rank gases by how readily they react.", "rates": [{"celsius": 25, "log10_per_second": {"r²SCAN+rVV10": -57.2, "HSE06-D3(BJ)": -58.9, "rev-vdW-DF2": -50.0, "RPBE": null}, "spread_in_decades": 8.9}, {"celsius": 250, "log10_per_second": {"r²SCAN+rVV10": -27.5, "HSE06-D3(BJ)": -28.4, "rev-vdW-DF2": -23.4, "RPBE": null}, "spread_in_decades": 5.0}, {"celsius": 600, "log10_per_second": {"r²SCAN+rVV10": -11.6, "HSE06-D3(BJ)": -12.2, "rev-vdW-DF2": -9.2, "RPBE": null}, "spread_in_decades": 3.0}]}]}, "notes": ["A separate search over sites and conformers found no product of this equation alone that lies more than 0.05 eV below this path's.", "CCSD(T) on a cluster gave no energy for the path's end and the surface after the step. A closed shell or a doublet on the cluster can't stand for the slab's spin.", "ωB97M-V on a cluster gave no energy for the path's end and the surface after the step. A closed shell or a doublet on the cluster can't stand for the slab's spin."], "states": {"about": "All of these are r²SCAN+rVV10's, unless a key names another method. An atom's number is its place in the cell, and a bonded neighbour is any atom within about 1.3 times the sum of the covalent radii, which at a saddle can be a mere contact. Energies count from the surface before the step, with any arriving gas far away. An imaginary wavenumber is from DFT's curvature along a direction that the optimiser's model gave, so its size is a lower limit. Bader's charges are left out where their basins were doubtful, and on a slab with covalent bonds between like atoms, where their signs can mislead. Löwdin's are on another scale, and are too positive by the electrons that their orbitals miss, as their mean shows. Atoms' moments are Hirshfeld's. A slab's gap and edges are those of the whole thin slab at its k-points, surface states and underside included, so they aren't the material's own. Those points omit Γ, so they can overstate even the slab's gap, and serve only to compare states. Where a molecule has no bound empty level, its LUMO is a state of its box. The dipole is the whole cell's, and is positive where its positive end is on top.", "in_order": [{"state": "the surface before the step", "is": "a minimum", "lengths_Å": {"Ge49–Si41": 2.54}, "bonded_neighbours_Å": {"Si41": "Si50 2.38, Si37 2.41, Si34 2.45, Ge49 2.54", "Ge49": "Cl73 2.17, Cl83 2.18, Cl81 2.18, Si41 2.54"}, "loewdin_charges_e": {"Si41": 0.07, "Ge49": 0.7, "mean of all atoms": 0.04}, "gap_eV": {"r²SCAN+rVV10": 1.6, "HSE06-D3(BJ)": 2.07}, "band_edges_from_the_vacuum_eV": {"r²SCAN+rVV10": {"highest_filled": -6.54, "lowest_empty": -4.94}, "HSE06-D3(BJ)": {"highest_filled": -6.86, "lowest_empty": -4.79}}, "dipole_e_Å": -0.86}, {"state": "the arriving gas", "is": "an atom of Cl", "bonded_neighbours_Å": {"Cl85": "none"}, "loewdin_charges_e": {"Cl85": 0.01, "mean of all atoms": 0.01}, "moments_muB": {"molecule": 1.0, "Cl85": 1.0}}, {"state": "the adsorbed complex", "is": "a minimum off the path, the lowest that was found with the gas whole, which may lie at another site", "energy_eV": -0.43, "lengths_Å": {"Cl85–Cl83": 2.66, "Cl85–Cl82": 3.5}, "bonded_neighbours_Å": {"Cl82": "Si52 2.08", "Cl83": "Ge49 2.24", "Cl85": "none"}, "loewdin_charges_e": {"Cl82": -0.14, "Cl83": -0.1, "Cl85": -0.2, "mean of all atoms": 0.04}, "moments_muB": {"cell": 1.0, "Cl85": 0.74, "Cl83": 0.22}, "gap_eV": {"r²SCAN+rVV10": 1.0, "HSE06-D3(BJ)": 1.68}, "dipole_e_Å": -1.14}, {"state": "the path's start", "is": "a minimum", "energy_eV": -0.3, "lengths_Å": {"Ge49–Cl85": 4.29, "Ge49–Si41": 2.53}}, {"state": "the saddle", "is": "a saddle", "energy_eV": 0.05, "lengths_Å": {"Ge49–Cl85": 2.92, "Ge49–Si41": 2.63}, "angles_deg": {"Si41–Ge49–Cl85": 132}, "imaginary_wavenumber_per_cm": 162, "bonded_neighbours_Å": {"Si41": "Si50 2.38, Si37 2.41, Si34 2.45, Ge49 2.63", "Ge49": "Cl83 2.15, Cl81 2.21, Cl73 2.22, Si41 2.63", "Cl85": "none"}, "loewdin_charges_e": {"Si41": 0.07, "Ge49": 0.74, "Cl85": -0.26, "mean of all atoms": 0.04}, "moments_muB": {"cell": 1.0, "Cl85": 0.54}, "gap_eV": {"r²SCAN+rVV10": 0.18, "HSE06-D3(BJ)": 0.45}, "dipole_e_Å": -1.13}, {"state": "the path's end", "is": "a minimum", "energy_eV": -4.05, "lengths_Å": {"Ge49–Cl85": 2.11, "Ge49–Si41": 6.63}, "bonded_neighbours_Å": {"Si41": "Si37 2.31, Si50 2.32, Si34 2.34", "Ge49": "Cl85 2.11, Cl81 2.11, Cl83 2.12, Cl73 2.12", "Cl85": "Ge49 2.11"}, "loewdin_charges_e": {"Si41": 0.02, "Ge49": 1.04, "Cl85": -0.19, "mean of all atoms": 0.04}, "moments_muB": {"cell": 1.0, "Si41": 0.5}, "gap_eV": {"r²SCAN+rVV10": 0.88, "HSE06-D3(BJ)": 1.22}, "dipole_e_Å": -0.65}, {"state": "the surface after the step", "is": "a minimum", "bonded_neighbours_Å": {"Si41": "Si37 2.31, Si50 2.32, Si34 2.34"}, "loewdin_charges_e": {"Si41": 0.02, "mean of all atoms": 0.04}, "moments_muB": {"cell": 1.0, "Si41": 0.5}, "gap_eV": {"r²SCAN+rVV10": 0.89, "HSE06-D3(BJ)": 1.22}, "band_edges_from_the_vacuum_eV": {"r²SCAN+rVV10": {"highest_filled": -5.72, "lowest_empty": -4.83}, "HSE06-D3(BJ)": {"highest_filled": -5.96, "lowest_empty": -4.73}}, "dipole_e_Å": -0.64}, {"state": "the leaving gas", "is": "a molecule of GeCl₄", "lengths_Å": {"Ge49–Cl85": 2.11}, "bonded_neighbours_Å": {"Ge49": "Cl85 2.11, Cl73 2.11, Cl81 2.11, Cl83 2.12", "Cl85": "Ge49 2.11"}, "loewdin_charges_e": {"Ge49": 1.06, "Cl85": -0.19, "mean of all atoms": 0.06}, "homo_lumo_gap_eV": {"r²SCAN+rVV10": 5.29, "HSE06-D3(BJ)": 6.33}}]}, "structures": {"about": "Positions in Å of the reacting groups and the atoms that hold them, with the vacuum along +z. The minima and saddles are r²SCAN+rVV10's. The slab is periodic in its plane, so two bonded atoms may be printed a cell apart.", "the path's start": "Si34 2.77 8.11 12.61; Si37 5.40 5.45 12.43; Si41 4.28 6.83 14.05; Ge49 3.63 6.32 16.43; Si50 6.26 7.74 14.99; Cl73 3.16 8.43 16.64; Cl81 5.49 5.78 17.42; Cl83 2.28 5.58 17.96; Cl85 5.38 8.94 19.34", "the saddle": "Si34 2.79 8.10 12.63; Si37 5.40 5.46 12.44; Si41 4.30 6.83 14.08; Ge49 3.78 6.43 16.63; Si50 6.30 7.73 14.98; Cl73 2.99 8.48 16.30; Cl81 5.64 5.47 17.31; Cl83 2.32 5.61 17.97; Cl85 4.50 7.93 19.04", "the path's end": "Si34 2.74 8.16 12.43; Si37 5.43 5.41 12.26; Si41 4.23 6.82 13.65; Ge49 3.59 4.88 19.96; Si50 5.96 7.62 14.98; Cl73 2.51 6.12 18.61; Cl81 5.66 5.11 19.61; Cl83 3.02 2.87 19.66; Cl85 3.14 5.47 21.94"}, "notes_on_the_results": {"doubts": ["The layer is crowded, with a Cl of the reacting atom 3.00 Å from another atom's, and the energies include that strain or its relief.", "Another proposed path, which might be lower, came to nothing in DFT. The path has a hump, at which no saddle was found.", "The program warned of the electronic state or energy of the path's end (changed spin)."]}, "run_times": ["r²SCAN+rVV10 relaxation, with the learned potential PET-MAD choosing the steps, 13 runs (80 to 85 atoms): 43 to 522 s each on 16 vCPUs (AMD EPYC, AMD EPYC 9755).", "r²SCAN+rVV10 single point, with a search for lower electronic states, 16 runs (80 to 85 atoms): 72 to 577 s each on 16 vCPUs (AMD EPYC, AMD EPYC 9755, Intel Xeon).", "search for the lowest product with the learned potential PET-MAD and D3(BJ), 3 runs (82 to 85 atoms): 123 to 344 s each on 16 vCPUs (AMD EPYC, Intel Xeon).", "r²SCAN+rVV10 relaxation of a molecule in the DFT code, with the learned potential PET-MAD choosing the steps, 4 runs (1 to 5 atoms): 10 to 75 s each on 8 vCPUs (AMD EPYC).", "r²SCAN+rVV10 single point of a molecule in the DFT code, with a search for lower electronic states, 4 runs (1 to 5 atoms): 13 to 127 s each on 8 vCPUs (AMD EPYC).", "relaxations with the learned potential PET-MAD and D3(BJ) (84 atoms): 343 s on 8 vCPUs (AMD EPYC).", "search for the step's paths with the learned potential PET-MAD and D3(BJ) (85 atoms): 816 s on 16 vCPUs (Intel Xeon).", "starts for a second search with the learned potential PET-MAD and D3(BJ) (85 atoms): 495 s on 8 vCPUs (AMD EPYC).", "searches for saddles and their ends with a learned potential, and not DFT (85 atoms): 125 s on one shared H100.", "single points on a second search's paths with the learned potential PET-MAD and D3(BJ) (85 atoms): 222 s on 4 vCPUs (AMD EPYC).", "r²SCAN+rVV10 search for saddles and their ends in the DFT code, with the learned potential PET-MAD choosing the steps (85 atoms): 17,560 s on 16 vCPUs (Intel Xeon).", "first guesses at the step's saddles with the learned potential PET-MAD and D3(BJ) (85 atoms): 335 s on 16 vCPUs (AMD EPYC).", "relaxations with a learned potential, and not DFT (80 atoms): 6 s on one shared H100.", "checks of the proposed structures with the learned potential PET-MAD and D3(BJ) (85 atoms): 43 s on 8 vCPUs (AMD EPYC).", "rev-vdW-DF2 single point of a molecule in the DFT code, with a search for lower electronic states, 2 runs (1 to 5 atoms): 12 to 102 s each on 8 vCPUs (AMD EPYC).", "RPBE single point of a molecule in the DFT code, with a search for lower electronic states, 2 runs (1 to 5 atoms): 7 to 35 s each on 8 vCPUs (AMD EPYC).", "HSE06-D3(BJ) single point of a molecule in the DFT code, with a search for lower electronic states, 2 runs (1 to 5 atoms): 16 to 33 s each on 8 vCPUs (AMD EPYC).", "rev-vdW-DF2 single point, with a search for lower electronic states (84 atoms): 52 s on 16 vCPUs (AMD EPYC).", "RPBE single point, with a search for lower electronic states (84 atoms): 57 s on 16 vCPUs (Intel Xeon).", "HSE06-D3(BJ) single point, with a search for lower electronic states (84 atoms): 17 s on one H200.", "rev-vdW-DF2 single points on 4 structures in the DFT code, with a search for lower electronic states (85 atoms): 528 s on 16 vCPUs (AMD EPYC 9755).", "RPBE single points on 4 structures in the DFT code, with a search for lower electronic states (85 atoms): 289 s on 16 vCPUs (Intel Xeon 6975P-C).", "HSE06-D3(BJ) single points on 4 structures in the DFT code, with a search for lower electronic states (85 atoms): 73 s on one H100.", "r²SCAN+rVV10 force constants by finite differences in the DFT code, 5 runs (80 to 85 atoms): 345 to 2,288 s each on 16 vCPUs (AMD EPYC, AMD EPYC 9755, Intel Xeon).", "r²SCAN+rVV10 force constants by finite differences in the DFT code, 2 runs (1 to 5 atoms): 77 to 80 s each on 8 vCPUs (AMD EPYC).", "search for open lines to the bond with the learned potential PET-MAD and D3(BJ) (85 atoms): 486 s on 16 vCPUs (Intel Xeon).", "r²SCAN+rVV10 search for a direct attack in the DFT code, with the learned potential PET-MAD choosing the steps, 5 runs (85 atoms): 1,156 to 7,423 s each on 16 vCPUs (AMD EPYC, Intel Xeon).", "single points of a molecule or a capped cluster in HSE06-D3(BJ), ωB97M-V, r²SCAN+rVV10, in a triple-zeta basis, in the DFT code, 5 runs (1 to 18 atoms): 4 to 348 s each on 8 vCPUs (AMD EPYC, AMD EPYC 9755, Intel Xeon).", "CCSD(T) of a molecule or a capped cluster in a triple-zeta basis, with MP2 in a quadruple-zeta one, in the DFT code, 2 runs (5 to 17 atoms): 26 to 228 s each on 16 vCPUs (AMD EPYC, Intel Xeon).", "CCSD(T) of a molecule or a capped cluster in a triple-zeta basis, with MP2 in a quadruple-zeta one, in the DFT code (1 atoms): 3 s on 8 vCPUs (AMD EPYC).", "CCSD(T) of a molecule or a capped cluster in a triple-zeta basis, with MP2 in a quadruple-zeta one, in the DFT code, 2 runs (18 atoms): 571 to 2,251 s each on 32 vCPUs (AMD EPYC 9755, Intel Xeon)."]}